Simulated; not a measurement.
{"formula": "Ba4AgAuI2", "space_group": "P2/m", "property": "orbital make-up of the electronic states", "method": {"name": "r²SCAN+rVV10, with Löwdin's projections of the states", "program": "our DFT code", "known_error": "In our tests on 61 crystals, our DFT code and VASP agreed within 0.05 eV on a centre and 1 point on a share nine times in ten, but another choice of orbitals often changes a share by 10 to 60% of itself, and typically moves a centre by 0.1 eV, or by 0.3 for an early metal's d and 0.7 for a metal's p."}, "notes": ["Our DFT code projects the states on free atoms' orbitals, made orthogonal by Löwdin's method, and our own script averages over energy, so counts and shares are approximate.", "A shell's centre is the mean energy of the middle 80% of its filled states, over all its element's atoms, and its marks are the means around their 10% and 90% points. Its count includes its share of the bonds, so a formally empty shell has one too.", "Energies are from the Fermi level, and states are counted down to −12 eV, or −17 for Ba 5p and I 5p. A shell may have gaps between its marks, so its centre is a mean and needn't be a level. Weight in a distant band can pull a mark far out, and the centre too.", "Densities of states are of both spins, and are converged to about 5%, except beside narrow peaks and in dips. Those at the Fermi level are averaged over about 0.1 eV, so beside a steep edge they take in its tail.", "The rest of the states lies in shells that aren't named, such as most elements' outer s, or in no orbital, as between the atoms. Most metals' empty p shells aren't projected on, so their neighbours' counts and shares take in part of that weight.", "The empty d shell of Ba is projected on for the shares, and not for the counts.", "The d shell of Ba is wide enough to take in part of the neighbours' states, so its weight at the Fermi level can be too high.", "These states are calculated without spin–orbit coupling, which would split Au 5d, Ba 5p and I 5p.", "The remaining notes are on the crystal's structure and ground state.", "r²SCAN+rVV10 puts Cu's and Ag's filled d levels too high, so such a compound's gap is typically 0.6 to 1.1 eV too narrow, and can close."], "structure": {"cell": {"a": 8.081, "b": 4.662, "c": 9.189, "beta": 107.01}, "sites": [["Ba", "2m", 0.2675, 0, 0.7891], ["Ba", "2n", 0.2429, 0.5, 0.2142], ["Ag", "1a", 0, 0, 0], ["Au", "1e", 0.5, 0.5, 0], ["I", "1f", 0, 0.5, 0.5], ["I", "1g", 0.5, 0, 0.5]], "relaxed_in": "r²SCAN+rVV10", "starting_structure": "a calculated one from the Alexandria database"}, "values": {"filled_shells": {"Ba 5p": {"electrons_per_atom": 6.0, "centre_eV": -14.64, "lower_mark_eV": -14.9, "upper_mark_eV": -14.4}, "Ag 4d": {"electrons_per_atom": 9.9, "centre_eV": -5.26, "lower_mark_eV": -5.4, "upper_mark_eV": -5.1}, "Au 5d": {"electrons_per_atom": 9.8, "centre_eV": -4.85, "lower_mark_eV": -5.0, "upper_mark_eV": -4.7}, "I 5p": {"electrons_per_atom": 5.8, "centre_eV": -4.94, "lower_mark_eV": -5.4, "upper_mark_eV": -4.3}}, "states_at_the_fermi_level_per_eV_per_atom": 0.22, "mean_states_per_eV_per_atom_in_ranges_from_the_fermi_level": {"−1.5 to 0 eV": 0.33, "−0.3 to 0 eV": 0.51, "0 to 0.3 eV": 0.66, "0 to 1.5 eV": 0.89}, "shares_at_the_fermi_level_percent": {"Ba 5d": 67, "I 5p": 2, "the rest": 31}, "states_at_the_fermi_level_per_eV_per_atom_of_its_element": {"Ba 5d": 0.3, "Ag 4d": 0.005, "Au 5d": 0.007, "I 5p": 0.016}}, "ground_state": {"method": "r²SCAN+rVV10", "program": "our DFT code", "energy_above_hull_meV_per_atom": 10, "magnetic_order": "none"}, "notes_on_the_results": {"notes": ["Within 1.5 eV of the Fermi level the density of states, per eV and atom and averaged over about 0.1 eV, is highest (1.47) at +1.40 eV. Unaveraged, it is under 0.002, as in a gap or a very light band, from about −2.37 to −1.27 eV."]}, "run_times": {"this_property": ["Our DFT code, r²SCAN+rVV10 single point with density of states, 2 runs (8 atoms, 160 k-points, 1,008-point k-mesh for the density of states): 62 to 98 s each on 16 vCPUs (Intel Xeon).", "Of these, the runs added for the analysis of the shells (methods run: r²SCAN+rVV10) used 26 vCPU-minutes.", "Of these, the runs added for the analysis of the Fermi level (methods run: r²SCAN+rVV10) used 17 vCPU-minutes.", "A calculation may also rest on runs that weren't added for it."]}}